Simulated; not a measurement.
{"formula": "FeNiIr2", "space_group": "P4/mmm", "property": "band gap", "method": {"name": "HSE06, without phonons or spin–orbit coupling", "program": "dft", "known_error": "In our tests HSE06 closed several narrow gaps, of up to 0.3 eV, and an optical one of 0.75 eV. A zero can also be false where the real crystal has a lower symmetry."}, "notes": ["The remaining notes are on the crystal's structure and ground state.", "r²SCAN puts the magnetic metals Cr, Fe and Co too low in energy beside many of their compounds, so one that has been made can seem unstable, most of all where that element is among its competing phases.", "r²SCAN can give a metal moments that are too large, or that the real one lacks, and can choose the wrong order."], "values": {"band_gap_eV": 0.0}, "structure": {"cell": {"a": 3.823, "c": 3.511}, "sites": [["Fe", "1a", 0, 0, 0], ["Ni", "1c", 0.5, 0.5, 0], ["Ir", "2e", 0, 0.5, 0.5]], "relaxed_in": "r²SCAN", "starting_structure": "a calculated one from the Alexandria database"}, "ground_state": {"method": "r²SCAN", "program": "dft", "energy_above_hull_meV_per_atom": 18, "band_gap_eV": 0.0, "band_gap_with_spin_orbit_eV": 0.0, "magnetic_order": "antiferromagnetic"}, "run_times": {"this_property": ["HSE06 single point with band energies (8 atoms, 200 k-points, bands at 8 k-points, spin-polarised): 2.2 min on 16 vCPUs (Intel Xeon).", "HSE06 single point (8 atoms, 200 k-points, spin-polarised): 50 s on 16 vCPUs (Intel Xeon).", "Together these used 49 vCPU-minutes."]}}